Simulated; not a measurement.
{"formula": "TiVGa2", "space_group": "P4/mmm", "property": "magnetic ground state among collinear orders", "method": {"name": "r²SCAN", "program": "dft", "known_error": "On metals of V to Ni other than oxides and halides in our tests, it told rightly whether a magnet has a net moment or is an antiferromagnet in 82 of 96, made strong magnets' net moments 14% too large on average, and gave moments to 13 of 22 that have no magnetic order. Its competing phases and elements may have used any of our builds. Put on one zero, their energies agreed within 0.13 meV per atom in nine of ten, but about one magnetic run in fifty ended in another state."}, "notes": ["The moments are spins alone, and a site's is that within a sphere whose radius is about 0.4 of its atom's shortest bond.", "Plain r²SCAN's moments in the antiferromagnetic metals that we tested were about right where the measured ones are large, but 1 to 2 μB too high where those are about 2 μB or less. Plain r²SCAN also gives moments, small or large, to many metals that have no magnetic order."], "caution": "Some of these results are doubtful; see the notes after them.", "values": {"magnetic_order": "antiferromagnetic", "kind_of_order_is_decided_in_this_method": true, "net_moment_μB_per_formula_unit": 0.0, "site_moments_μB": {"Ti": [0.54, -0.54], "V": [1.58, -1.58]}, "list_of_orders": [{"order": "the ground state's order (spins opposed in all of the V–V pairs at 2.75 Å and none at 7.87 Å)", "energy_meV_per_magnetic_atom": -131}, {"order": "spins opposed in all of the V–V pairs at 2.75 Å and all at 7.87 Å", "energy_meV_per_magnetic_atom": -71}, {"order": "spins opposed in half of the V–V pairs at 2.75 Å and none at 7.87 Å (0.5 μB on V)", "energy_meV_per_magnetic_atom": -3.1}, {"order": "no moments", "energy_meV_per_magnetic_atom": 0}]}, "structure": {"cell": {"a": 2.749, "c": 7.869}, "sites": [["Ti", "1a", 0, 0, 0], ["V", "1b", 0, 0, 0.5], ["Ga", "2h", 0.5, 0.5, 0.2553]], "relaxed_in": "r²SCAN", "starting_structure": "a calculated one from the Alexandria database"}, "ground_state": {"method": "r²SCAN", "program": "dft", "energy_above_hull_meV_per_atom": 17}, "notes_on_the_results": {"notes": ["By their coarse meshes of k-points, the list's energies can be several meV off.", "Another structure of this formula, one from Alexandria in space group P4/mmm too but with its atoms arranged differently, lies 14 meV per atom below the crystal.", "Spins are opposed in all of the V–V pairs at 2.75 Å and in none at 3.89 Å. The spins form alternating (110) layers, 1.9 Å apart. Only some starts reach its moments, and DFT often gives such a metal moments that the real one lacks, so this one's may not be real.", "This is the lowest state found from 16 collinear starts. The list's distances and energies, per V, are from rougher runs with fewer k-points, on one structure close to the final one. With the two compared states relaxed and with the full k-points, this state lies 104 meV per V below the state without moments."]}}